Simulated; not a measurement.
{"step": "MoF6* + B* → MoF5* + BF*", "covered_by": "B*, 26 in the cell, or 23.2 a nm²", "face": "Mo(110)", "about": "Part of a network of reactions for the thermal atomic layer deposition of Mo on itself. The slab was cut from the crystal at rev-vdW-DF2's lattice (a = 3.149 Å), and is 6.7 Å thick, with its lowest 50% of atoms held. In rev-vdW-DF2's tests of this slab with Cl, CO and an adatom, a finer k-mesh than the energies' moved an energy of adsorption by up to 0.03 eV (1.5%), a wider cell (where the site was the same) by 0.02 eV (0.8%), and more held layers by 0.02 eV (0.9%), where the percentages are of those energies' mean size. ", "method": "Plane-wave PAW DFT in our DFT code. rev-vdW-DF2 made the structures and vibrations, from starts that learned potentials proposed, and r²SCAN+rVV10, optB88-vdW and RPBE are single points on those structures. optB88-vdW is close kin to rev-vdW-DF2, so their agreement shows little. RPBE has no dispersion, so it binds large fragments too weakly, to the slab and to each other. A star marks what is adsorbed. Energies are electronic, with no zero-point energy unless they say so. PET-MAD ran with D3 dispersion. The slab is Mo64, with its lowest 32 atoms held, in a cell of 1.12 nm² by 27.5 Å, with a dipole correction. Its k-mesh is 2×2 shifted for structures and 3×3 for energies, which are extrapolated from a Gaussian smearing of 0.2 eV. Each energy had a search for lower electronic states. rev-vdW-DF2's also tested for a magnet, and the other methods have spin only where it found one. In a bond or a structure the slab's atoms are marked (s) and the layer's (l), and z is from the slab's highest atom under the layer alone. Atoms count as bonded within 1.22 times the sum of their covalent radii plus 0.1 Å, and hollows of different stacking aren't told apart. Wavenumbers are with the slab held still, so by the reduced mass the stretch of a bond to one of its atoms is too low, by up to about half where that atom is much the lighter. The layer is held still too, so the stretch of a heavy atom's bond to one of its light atoms can be several times too low. The layer serves as the surface. Its atoms stay near their places in the lowest arrangement found in which all touch the slab, and none of the slab's moves by over about 1.8 Å. Each energy is taken against that layer alone. Whatever the equation names is added to the whole layer. Whether such a layer would form, or last at a process's temperature, isn't tested here. Each reactant and product is at its lowest found, in a cell of its own with the whole layer. But MoF6* was sought by landing the free molecule, so a lower form may lie behind a barrier. A path may pass through such a form, and the values still count from the given one.", "the_layer_alone_in_rev-vdW-DF2": {"copies_by_their_bonds": {"B to 3 Mo": 22, "B to 4 Mo": 4}, "contacts_of_bonding_length_between_copies": {"B–B": 40}}, "search": "The learned potential PET-MAD began 18 scans and 40 guesses with the bonds half made, and refined the lowest. Another search began from a low pose of MoF6* that DFT had relaxed. DFT tried only the lowest few paths, and a lower one may exist. Moves between sites are taken to be faster than the step.", "known_errors": ["Against 15 barriers of small molecules on Ru, Rh, Ir and NiAl, derived from measurements (three are those of functionals that match molecular beams, one of them RPBE), the mean absolute error was 0.41 eV (46% of the mean size) in rev-vdW-DF2, 0.50 (55%) in r²SCAN+rVV10, 0.35 (39%) in optB88-vdW and 0.16 (18%) in RPBE. On average rev-vdW-DF2 put the 7 from the gas 0.56 eV (77%) too low, the 5 splittings on the surface 0.29 eV (31%) too low and the 3 recombinations 0.28 eV (22%) too high. In rev-vdW-DF2, 29 differences between them of over 0.2 eV (0.87 on average) were 58% off, and 86% had the right sign. So rev-vdW-DF2 missed our pass mark (0.2 eV and 25%, with differences under 50% off and 85% right in sign). RPBE met it. Trends between faces are barely tested. No measured case had a halogen, a precursor or a large ligand, or was on Mo or a silicide.", "In all 26 whole reactions that were checked against tabulated enthalpies (of metal halides, carbonyls and RuO₄), all four methods put the way from the gaseous precursor to the film too far uphill, by a mean 1.6 to 1.9 eV a molecule (47% to 57% of the mean size). Their spread doesn't show this error, and how it's shared among the steps is unknown.", "That check is of clean faces. Among spectators only two values were checked, water's binding among O on Ru and CO's barrier to burning among O on Rh (with 0.44 of a layer, against the measured 0.5), and the mean absolute error was 0.18 eV (20% of the mean size) in rev-vdW-DF2, 0.33 (37%) in r²SCAN+rVV10, 0.18 (21%) in optB88-vdW and 0.27 (30%) in RPBE. These are too few for a pass.", "A lower arrangement may exist. A fragment that is no step's reactant has seldom had such a start.", "Of 161 random states and tops on covered faces, a search twice as long from another seed found one lower by over 0.1 eV for 29 (18%), by 1.12 eV at most, and only a higher one for 25. It found one for 1 of the 2 that had none.", "In 14 random cases with no spin in the narrower cells, VASP's r²SCAN+rVV10 gave the saddles' heights over their two ends within 0.008 eV of this program's on average (1.0% of their mean size), and 0.04 eV at worst."], "outcome": "On the lowest proposed path DFT couldn't converge this step's saddle, so the barrier is only an estimate, which may be too high or too low. The top is no stationary point: DFT relaxed it with its reacting coordinates held where PET-MAD's path was highest, and with springs on any other bond within the adsorbate that was about to part. Its distances from the slab were held too, as a first relaxation slid away from that point or was otherwise unsound. ", "top_above_the_reactants_eV": {"clean": {"r²SCAN+rVV10": 1.13, "optB88-vdW": 0.89, "RPBE": 0.62}}, "top_above_the_products_eV": {"clean": {"r²SCAN+rVV10": 3.26, "optB88-vdW": 3.05, "RPBE": 2.8}}, "reaction_energy_eV": {"covered": {"rev-vdW-DF2": -1.64, "r²SCAN+rVV10": -1.5, "optB88-vdW": -1.53, "RPBE": -1.14, "range": "0.50 eV, 34% of their mean size (0.14 eV without RPBE)", "signs": "agree"}, "clean": {"rev-vdW-DF2": -2.25, "r²SCAN+rVV10": -2.12, "optB88-vdW": -2.16, "RPBE": -2.17}}, "in_rev-vdW-DF2": {"apart": {"MoF6*": "F to 1 B", "B*": "B to 6 B and 1 Mo", "MoF5*": "Mo to 6 B; F to 1 B (×2)", "BF*": "B to 6 B and 1 Mo"}, "at_the_top": {"bonds_to_the_slab_Å": {"B8–B(l)": [1.9, 1.9, 1.96, 1.96, 1.96, 1.96], "B8–Mo(s)": [2.75]}, "own_bonds_Å": {"Mo1–F3": 1.88, "Mo1–F4": 1.83, "Mo1–F5": 1.83, "Mo1–F6": 1.82, "Mo1–F7": 1.9, "F2–B8": 1.35}, "bader_charge_e": 0.25, "bader_charges_e": {"Mo1": 2.71, "F2": -0.84, "F3": -0.57, "F4": -0.55, "F5": -0.53, "F6": -0.53, "F7": -0.61, "B8": 1.17}, "work_function_eV": {"the_layer_alone": 5.95, "with_it": 6.05}, "moment_of_the_cell_μB": 1.04, "wavenumbers_cm-1": "8i 7i 3 23 26 39 106 113 163 166 169 191 218 230 244 327 341 412 584 652 664 677 687 1121"}}, "notes": ["The equation's B* is a further atom on the whole layer, which is often bound more weakly than the layer's own, and its coverage isn't the layer's. Handing the same piece to the layer's own atoms is another step, the plain splitting.", "MoF6* is taken as it lands from the gas, with no full bond from its Mo to the slab. A form with one may be much lower, and may be the one in which it lands on another face.", "Where a top lies below the reactants or the products, the barrier is only the rise to the higher of those."], "doubts": ["Some of these results are doubtful; see the notes after them."], "notes_on_the_results": {"doubts": ["In MoF5* one Mo–F bond is 2.49 Å, against another's 1.87, so that ligand has nearly left.", "In rev-vdW-DF2 4 of 5 starts of MoF5* on the clean face didn't stay as they were. The lowest of those became MoF4* + F*, 0.76 eV below the given state, which may be short-lived.", "On PET-MAD 55 of 64 starts of MoF5* on the clean face broke up, so it may split as it lands. Its state is only the lowest that stayed whole.", "Another path has a saddle in rev-vdW-DF2, at +0.80 eV from this top."]}, "run_times": ["a search for a fragment's layers with the learned potential PET-MAD (90 atoms): 1,291 s on 16 vCPUs (AMD EPYC).", "anneals by molecular dynamics, and relaxations with a learned potential, and not DFT (90 atoms): 108 s on one shared H100.", "relaxations with a learned potential, and not DFT (90 atoms): 1 s on one shared H100.", "rev-vdW-DF2 relaxation of a slab in our DFT code, 4 runs (90 atoms): 45 to 67 s each on 16 vCPUs (AMD EPYC).", "rev-vdW-DF2 single point on a slab in our DFT code, with a search for lower electronic states, 4 runs (90 to 98 atoms): 60 to 1,140 s each on 16 vCPUs (AMD EPYC, Intel Xeon).", "a search for a fragment's poses with the learned potential PET-MAD (97 atoms): 907 s on 16 vCPUs (Intel Xeon).", "a search for a step's saddles with the learned potential PET-MAD, 2 runs (98 atoms): 2,412 to 4,666 s each on 16 vCPUs (Intel Xeon).", "rev-vdW-DF2 search for a saddle and its ends in our DFT code, with the learned potential PET-MAD choosing the steps, 3 runs (98 atoms): 1,491 to 12,239 s each on 16 vCPUs (AMD EPYC, Intel Xeon).", "r²SCAN+rVV10 single point on a slab in our DFT code, with a search for lower electronic states, 2 runs (90 to 98 atoms): 189 to 985 s each on 16 vCPUs (AMD EPYC).", "optB88-vdW single point on a slab in our DFT code, with a search for lower electronic states, 2 runs (90 to 98 atoms): 83 to 780 s each on 16 vCPUs (Intel Xeon).", "RPBE single point on a slab in our DFT code, with a search for lower electronic states, 2 runs (90 to 98 atoms): 106 to 371 s each on 16 vCPUs (AMD EPYC, Intel Xeon).", "rev-vdW-DF2 relaxation of a held top in our DFT code, with the learned potential PET-MAD choosing the steps (98 atoms): 301 s on 16 vCPUs (Intel Xeon).", "rev-vdW-DF2 force constants of an adsorbate by finite differences in our DFT code, 2 runs (98 atoms): 1,130 to 2,892 s each on 16 vCPUs (AMD EPYC, Intel Xeon)."]}